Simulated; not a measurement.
{"formula": "Y2Pd", "space_group": "I4/mmm", "property": "optical response and colour of a metal", "method": {"name": "r²SCAN", "program": "dft", "known_error": "In our tests on 21 metals, its reflectance near 633 nm missed the measured one by 4 percentage points in the median, but by 19 to 28 in copper, TiN and AuAl₂, and in an earlier test by 38 in VN."}, "notes": ["The spectrum is that of independent particles, without local fields or spin–orbit coupling. The free electrons' damping isn't calculated, but taken as 0.1 eV. The transitions between bands are smeared by 0.1 eV, and their lifetimes, which would smooth peaks and dips, are left out.", "A reflectance is a flat surface's at normal incidence, and the colour is that of its mirror reflection in daylight. They and ε are means over polarisations. The film is free-standing and has that mean ε, and the sunlight is AM1.5G. The sphere is far smaller than the wavelength, and a value for a range is a mean over photon energy.", "These are the figures of the magnetic order that is given, and can change much with that order. The plasma energy and colour can be far off if the moments are false.", "The lowest plasmon is taken as the first energy at which ε₁ rises through zero with an ε₂ under 2, or under 5 if that zero is sharp. The strongest peak of energy loss can lie far higher. Over 8 eV ε₁ often grazes zero, so the plasmon can be many eV wide, and another zero could have counted. Its energy hasn't been tested against measurement.", "The remaining notes are on the crystal's structure and ground state.", "r²SCAN can give a metal moments that are too large, or that the real one lacks, and can choose the wrong order."], "caution": "The crystal's structure or ground state is in some doubt; see the notes after the results.", "structure": {"cell": {"a": 3.572, "c": 11.878}, "sites": [["Y", "4e", 0, 0, 0.3584], ["Pd", "2a", 0, 0, 0]], "relaxed_in": "r²SCAN", "starting_structure": "a calculated one from the Alexandria database"}, "values": {"unscreened_plasma_energy_of_free_electrons_eV": 4.15, "least_unscreened_plasma_energy_over_polarisations_eV": 3.89, "polarisation_of_plasmon_and_onset": "none, as they are those of the mean ε", "lowest_plasmon_eV": 11.3, "interband_onset_eV": null, "reflectance_percent": {"450 nm": 47, "550 nm": 53, "633 nm": 56, "650 nm": 57}, "permittivity_at_633_nm": {"ε1": -4.6, "ε2": 15}, "interband_ε2": {"0.5 eV": 19, "0.75 eV": 19, "1 eV": 28, "1.25 eV": 25, "1.5 eV": 23, "2 eV": 14, "3 eV": 7.5, "5 eV": 7.5}, "plasmonic_quality_−ε1/ε2_at_633_nm": 0.3, "colour_CIELAB": {"L*": 77, "a*": 2, "b*": 6, "C*": 6}, "sunlight_absorbed_by_an_opaque_piece_percent": 45, "daylight_through_a_10_nm_film_percent": 34, "width_of_hyperbolic_range_eV": 0.0, "absorption_of_a_small_sphere_in_water_um2_per_um3": {"400 to 700 nm": 25, "700 to 1350 nm": 5.7}, "mean_interband_ε2_from_800_to_2500_nm": 23}, "ground_state": {"method": "r²SCAN", "program": "dft", "energy_above_hull_meV_per_atom": 66, "magnetic_order": "ferromagnetic", "kind_of_order_is_decided_in_this_method": false}, "notes_on_the_results": {"notes": ["The free electrons' plasma energy is 4.15 eV (4.3 across c and 3.9 along c). The mean ε₁ first rises through zero at 0.80 eV, but with an ε₂ of 23 that is too damped to count as a plasmon. The lowest zero that is sharp, or has little loss, is the plasmon at 11.30 eV.", "Up to 8 eV, the mean ε₂ of the transitions between bands has local peaks of 28 at 1.1 eV and 8.3 at 5.2 eV. It is already over 1 at 0.3 eV, the lowest energy that is looked at, so no onset is given. A clear window, in which it stays under 1 just above the plasmon, is looked for only where the plasmon lies under 5 eV.", "The absorption of a small sphere of it in water has no strong, clear peak between 0.5 and 5 eV, but rises to 55 μm² per μm³ by 5 eV. The sphere's plasmon needs ε₁ near −3.5 and a small ε₂.", "From 3.65 eV to 4.08 eV, ε₁ is negative for one polarisation and positive for another, and that is the widest of several such stretches. But to count as hyperbolic it has to be larger in size than ε₂ in both, and no such range is 0.05 eV wide. Within that stretch it comes nearest at 3.94 eV, where ε is 0.93 + 6.1i across c and −0.96 + 6.2i along c.", "The remaining notes are on the crystal's structure and ground state.", "Another structure of this formula, one built by analogy with a form of Y₂Pt, in space group Pnma, lies 62 meV per atom below the crystal.", "The magnetic order is undecided, since the lowest states are too close to rank with confidence."]}, "run_times": {"this_property": ["r²SCAN single point with independent-particle optics (3 atoms, 3,200 k-points, 1,600-point k-mesh for the optics, 59 bands, k·p interpolation between the k-points, spin-polarised): 1.9 min on 4 vCPUs (Intel Xeon)."]}}